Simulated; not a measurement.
{"material": "amorphous SiO₂/largely crystalline HfO₂ with an oxide layer of 75% V and 25% Ca", "family": "dipole layers between amorphous silica and largely crystalline hafnia", "design": {"dopant": "Ca", "codopant": "V", "share": 75}, "added_cations_1e14_per_cm2": {"Ca": 1.81, "V": 5.44}, "method": "Learned potentials made this structure. NEP89 quenched the two films, and PET-MAD relaxed them, and then, with every mass set to 25 u, melted the middle of the stack at 5000 K, held it at 3200 K for 4.5 ps, cooled it to 1400 K in 9 ps and then to 100 K, and relaxed it. r²SCAN at 500 eV (PAW, Γ point, dipole correction) then relaxed it for up to 12 steps, towards 0.12 eV/Å. Atoms tagged 0 stayed where the potentials put them, and those tagged 2 moved as one body. The undoped stacks' and crystalline oxides' values were calculated beforehand in the DFT code, with the same PAW files. A threshold shift is the vacuum step of a blank, which is the same stack with a layer of HfO₂, less this stack's.", "check_against_measurements": "This method missed its check: for six elements, differences between mean shifts were 0.32 V off, where 0.25 was allowed and predicting no change gives 0.44. That supports a large change's direction, and not its size. The other quantities are unchecked. No measured shift was compared for Ca. No measured shift was compared for V.", "limits": "There is no silicon channel, gate metal or fixed charge, and the layer was put at the interface by hand. The potentials have no explicit long-range electrostatics. PET-MAD's energies favour large dipoles more than r²SCAN's do, so it probably exaggerates differences between layers. The slab's free faces can set its gap. The melt's height is fixed by an assumed volume for each oxide, which the added thickness mostly repeats.", "note": "This is one small glass. Its step scatters from glass to glass by 0.6 to 1.2 V, depending on the layer, so only the mean of many is a prediction. A state's shares are as the DFT code divides it among the atoms, and another division would give other shares.", "zero_of_the_shifts": "The blank only adds HfO₂ to HfO₂, which should shift nothing, yet its vacuum step lies 0.26 ± 0.05 V from that of the stack with no layer, for an unknown cause. So the zero of these shifts is unsure by about that much, and those from the blank were mostly more negative than the measured ones.", "threshold_shift_of_all_cells_V": {"mean": -0.392, "standard_error": 0.072, "cells": 125, "mean_from_the_stack_with_no_layer": -0.116}, "r2SCAN": {"vacuum_step_hafnia_less_silica_eV": -0.861, "slab_gap_eV": 2.297, "highest_filled_state_shares": {"Si": 0.0, "O": 0.95, "Hf": 0.05, "V": 0.0, "Ca": 0.0}, "lowest_empty_state_shares": {"Si": 0.02, "O": 0.24, "Hf": 0.0, "V": 0.74, "Ca": 0.0}, "threshold_shift_V": -0.665, "largest_force_left_eV_per_angstrom": 0.09, "dopants": {"Ca": {"effective_coordination_number": 6.11, "oxygen_bond_angstrom": 2.385, "share_of_its_oxygens_on_Si": 0.25, "share_of_its_oxygens_on_Hf": 0.42}, "V": {"effective_coordination_number": 3.98, "oxygen_bond_angstrom": 1.734, "share_of_its_oxygens_on_Si": 0.3, "share_of_its_oxygens_on_Hf": 0.48}}, "Si_O_Si_bridges": 44, "oxygens_on_one_Si": 8, "O_O_bonds": 0}, "structure_from_the_learned_potentials": {"cell_angstrom": [10.5, 10.5, 30.0], "elements": "Si Si O O Si O Si O Si Si O O O O O O Si O O Si O O Si O O O O O Si O O O O Si O O Si Si O O Si O Si Si O O Si Si O O O O O O Si O O O O O O O Si O O Si O Si Si O O Si O O O Hf Hf O Hf Hf O Hf Hf O O O O O O Hf O O O O O O O O O Hf Hf O O O Hf Hf O O O Hf O O O O Hf O Hf O O Hf Hf O Hf Hf Hf Hf O O O O O Hf O Hf O O O O O Hf O O O Hf O O O V O O O V O O Ca O V V O O V Ca O O V O O O O", "tags": "1010111100011110001000011011000000011001111000111010100111000110000100011122122211121221221112212221211211121222212111221211212111222211212111221111111111111111111111111", "positions_angstrom": [[9.958, 5.241, 10.999], [3.743, 7.962, 6.343], [5.105, 8.031, 12.543], [6.683, 7.696, 8.238], [7.358, 6.452, 11.877], [1.457, 8.068, 9.545], [6.319, 9.046, 12.045], [2.695, 5.615, 9.411], [7.82, 4.75, 7.396], [2.595, 2.684, 7.672], [5.491, 1.182, 6.509], [1.956, 0.263, 11.944], [5.946, 1.62, 15.148], [4.228, 1.113, 10.729], [6.024, 9.744, 10.578], [7.615, 5.301, 8.914], [2.109, 6.927, 8.652], [10.08, 1.79, 8.508], [6.237, 6.502, 10.693], [6.416, 6.373, 9.122], [4.412, 10.348, 8.471], [3.906, 3.559, 7.991], [4.159, 0.345, 6.935], [6.57, 10.24, 13.103], [9.53, 4.659, 15.174], [9.396, 4.462, 7.232], [4.198, 0.845, 13.309], [3.005, 2.865, 12.224], [6.806, 7.455, 6.626], [1.114, 6.364, 7.52], [6.284, 1.548, 9.006], [2.072, 2.208, 9.108], [2.573, 7.153, 5.491], [4.028, 4.717, 9.112], [5.128, 5.672, 8.459], [10.491, 4.058, 9.98], [10.355, 8.194, 9.702], [6.64, 1.864, 7.44], [7.368, 5.939, 6.37], [4.133, 5.384, 12.796], [0.344, 0.222, 11.608], [8.422, 5.28, 11.572], [9.25, 1.291, 13.893], [9.496, 8.738, 6.698], [3.752, 9.564, 6.043], [1.523, 3.654, 6.999], [3.266, 1.239, 12.034], [0.49, 2.509, 9.631], [4.535, 4.121, 10.526], [0.493, 5.216, 5.303], [6.612, 5.97, 13.247], [6.892, 3.44, 7.163], [9.896, 0.161, 12.913], [9.544, 8.254, 8.259], [1.056, 6.641, 5.928], [10.016, 6.744, 10.373], [7.667, 8.06, 12.001], [0.146, 1.69, 10.96], [3.296, 7.754, 7.907], [2.926, 1.389, 6.782], [8.011, 1.134, 7.043], [10.269, 9.527, 10.635], [4.308, 3.889, 12.121], [10.473, 7.84, 5.746], [5.292, 7.533, 6.01], [9.605, 1.288, 7.014], [10.063, 10.273, 6.633], [5.28, 0.427, 9.716], [0.107, 3.94, 6.295], [7.954, 8.522, 6.156], [10.096, 2.412, 5.906], [5.07, 6.611, 13.373], [0.438, 2.293, 21.117], [7.396, 9.486, 17.119], [1.861, 4.051, 22.88], [8.581, 0.549, 24.262], [7.253, 2.553, 18.787], [4.579, 7.555, 22.687], [3.334, 0.552, 24.272], [5.995, 2.301, 23.161], [0.92, 2.892, 16.898], [1.697, 9.169, 19.535], [1.681, 2.329, 18.822], [9.832, 4.054, 22.676], [8.458, 5.864, 20.866], [9.83, 0.552, 22.68], [4.63, 2.305, 24.638], [5.769, 9.442, 20.928], [4.58, 0.555, 22.684], [0.748, 5.802, 23.162], [3.365, 2.027, 17.4], [8.55, 0.734, 18.616], [8.429, 9.496, 20.581], [9.829, 7.553, 22.677], [1.86, 7.554, 22.882], [9.102, 0.666, 15.377], [9.878, 2.304, 24.636], [7.438, 9.302, 24.686], [7.438, 5.797, 24.691], [6.972, 9.228, 19.15], [5.995, 9.302, 23.164], [0.801, 0.501, 19.13], [5.713, 5.818, 20.976], [2.187, 2.302, 24.697], [9.422, 7.674, 20.588], [9.719, 0.707, 20.5], [3.187, 2.128, 20.276], [2.188, 9.302, 24.696], [1.672, 4.5, 14.592], [3.332, 7.552, 24.274], [7.11, 0.551, 22.87], [4.58, 4.059, 22.686], [1.86, 0.552, 22.884], [5.788, 0.78, 18.739], [0.747, 2.301, 23.165], [3.145, 9.243, 20.942], [6.917, 5.91, 19.28], [3.215, 5.737, 20.812], [9.879, 9.298, 24.636], [8.584, 7.548, 24.263], [9.505, 4.06, 20.632], [7.437, 2.299, 24.685], [4.464, 0.552, 20.616], [4.26, 7.469, 20.586], [0.746, 9.301, 23.165], [9.829, 4.005, 17.226], [7.11, 4.052, 22.871], [6.686, 5.95, 17.166], [5.587, 2.245, 21.071], [2.578, 4.236, 19.062], [7.107, 7.55, 22.878], [3.332, 4.051, 24.273], [9.879, 5.799, 24.633], [8.583, 4.049, 24.261], [10.407, 3.25, 19.027], [8.317, 2.35, 20.537], [4.63, 5.802, 24.648], [10.061, 9.423, 17.24], [2.187, 5.802, 24.693], [4.273, 3.956, 20.496], [5.609, 7.667, 19.09], [5.741, 3.967, 19.062], [4.632, 9.304, 24.642], [5.993, 5.799, 23.169], [5.129, 4.349, 15.596], [4.819, 6.967, 14.912], [2.75, 7.383, 19.096], [8.83, 10.399, 16.974], [8.33, 4.43, 18.865], [0.275, 5.032, 12.395], [10.419, 2.486, 13.851], [1.689, 5.904, 19.366], [5.55, 3.073, 12.834], [3.389, 10.259, 18.751], [7.208, 3.775, 14.87], [7.87, 2.015, 13.453], [0.219, 4.199, 13.97], [5.904, 1.366, 13.572], [0.611, 5.548, 20.8], [8.09, 2.887, 16.967], [5.191, 5.884, 16.314], [2.925, 3.984, 16.374], [8.114, 7.559, 19.019], [3.876, 5.872, 17.274], [4.318, 0.591, 17.551], [4.425, 10.181, 16.269], [0.414, 7.61, 19.333], [0.73, 5.515, 17.99], [0.4, 9.403, 21.09]]}, "structure_after_r2SCAN": {"cell_angstrom": [10.5, 10.5, 30.0], "elements": "Si Si O O Si O Si O Si Si O O O O O O Si O O Si O O Si O O O O O Si O O O O Si O O Si Si O O Si O Si Si O O Si Si O O O O O O Si O O O O O O O Si O O Si O Si Si O O Si O O O Hf Hf O Hf Hf O Hf Hf O O O O O O Hf O O O O O O O O O Hf Hf O O O Hf Hf O O O Hf O O O O Hf O Hf O O Hf Hf O Hf Hf Hf Hf O O O O O Hf O Hf O O O O O Hf O O O Hf O O O V O O O V O O Ca O V V O O V Ca O O V O O O O", "tags": "1010111100011110001000011011000000011001111000111010100111000110000100011122122211121221221112212221211211121222212111221211212111222211212111221111111111111111111111111", "positions_angstrom": [[9.933, 5.254, 10.971], [3.743, 7.962, 6.343], [5.067, 8.067, 12.433], [6.683, 7.696, 8.238], [7.345, 6.472, 11.887], [1.445, 8.05, 9.557], [6.316, 9.07, 12.019], [2.696, 5.614, 9.408], [7.82, 4.75, 7.396], [2.595, 2.684, 7.672], [5.491, 1.182, 6.509], [1.943, 0.278, 11.939], [5.924, 1.628, 15.136], [4.22, 1.113, 10.714], [6.056, 9.768, 10.553], [7.615, 5.301, 8.914], [2.109, 6.927, 8.652], [10.08, 1.79, 8.508], [6.244, 6.498, 10.689], [6.416, 6.373, 9.122], [4.412, 10.348, 8.471], [3.906, 3.559, 7.991], [4.159, 0.345, 6.935], [6.553, 10.238, 13.105], [9.462, 4.819, 15.004], [9.396, 4.462, 7.232], [4.198, 0.869, 13.278], [2.982, 2.875, 12.187], [6.806, 7.455, 6.626], [1.114, 6.364, 7.52], [6.284, 1.548, 9.006], [2.072, 2.208, 9.108], [2.573, 7.153, 5.491], [4.028, 4.717, 9.112], [5.128, 5.672, 8.459], [10.452, 4.065, 9.95], [10.344, 8.201, 9.704], [6.64, 1.864, 7.44], [7.368, 5.939, 6.37], [4.083, 5.421, 12.713], [0.33, 0.241, 11.604], [8.417, 5.297, 11.618], [9.217, 1.359, 13.849], [9.496, 8.738, 6.698], [3.752, 9.564, 6.043], [1.523, 3.654, 6.999], [3.254, 1.251, 12.015], [0.486, 2.522, 9.626], [4.546, 4.103, 10.509], [0.493, 5.216, 5.303], [6.542, 6.019, 13.238], [6.892, 3.44, 7.163], [9.867, 0.203, 12.898], [9.544, 8.254, 8.259], [1.056, 6.641, 5.928], [9.961, 6.754, 10.346], [7.658, 8.076, 11.999], [0.139, 1.706, 10.952], [3.296, 7.754, 7.907], [2.926, 1.389, 6.782], [8.011, 1.134, 7.043], [10.268, 9.536, 10.634], [4.279, 3.901, 12.101], [10.473, 7.84, 5.746], [5.292, 7.533, 6.01], [9.605, 1.288, 7.014], [10.063, 10.273, 6.633], [5.28, 0.436, 9.71], [0.107, 3.94, 6.295], [7.954, 8.522, 6.156], [10.096, 2.412, 5.906], [4.988, 6.666, 13.286], [0.069, 2.476, 21.003], [7.201, 9.644, 17.002], [1.491, 4.218, 22.747], [8.211, 0.717, 24.129], [7.026, 2.748, 18.552], [4.21, 7.723, 22.554], [2.964, 0.719, 24.138], [5.625, 2.469, 23.028], [0.699, 3.078, 16.75], [1.372, 9.345, 19.388], [1.425, 2.501, 18.653], [9.462, 4.221, 22.543], [8.143, 6.043, 20.734], [9.461, 0.72, 22.547], [4.26, 2.472, 24.505], [5.396, 9.565, 20.78], [4.21, 0.723, 22.551], [0.378, 5.969, 23.029], [3.138, 2.187, 17.256], [8.379, 0.987, 18.394], [8.069, 9.72, 20.391], [9.459, 7.72, 22.544], [1.49, 7.721, 22.748], [9.072, 0.75, 15.342], [9.508, 2.472, 24.503], [7.068, 9.47, 24.552], [7.068, 5.965, 24.558], [6.629, 9.371, 18.988], [5.625, 9.469, 23.031], [0.538, 0.706, 19.039], [5.37, 5.977, 20.832], [1.818, 2.47, 24.564], [9.074, 7.887, 20.471], [9.412, 0.897, 20.357], [2.872, 2.284, 20.15], [1.819, 9.47, 24.563], [1.651, 4.592, 14.517], [2.963, 7.719, 24.14], [6.74, 0.719, 22.737], [4.21, 4.227, 22.553], [1.49, 0.719, 22.75], [5.547, 0.931, 18.587], [0.377, 2.469, 23.032], [2.784, 9.42, 20.805], [6.648, 6.059, 19.168], [2.881, 5.93, 20.63], [9.509, 9.466, 24.503], [8.214, 7.716, 24.13], [9.214, 4.219, 20.491], [7.067, 2.467, 24.552], [4.146, 0.735, 20.486], [3.954, 7.674, 20.43], [0.376, 9.468, 23.032], [9.648, 4.224, 17.086], [6.74, 4.219, 22.738], [6.567, 6.127, 17.038], [5.244, 2.414, 20.948], [2.366, 4.387, 18.912], [6.737, 7.717, 22.745], [2.963, 4.219, 24.139], [9.509, 5.967, 24.5], [8.213, 4.217, 24.128], [10.176, 3.449, 18.884], [7.998, 2.524, 20.339], [4.26, 5.97, 24.515], [9.878, 9.507, 17.328], [1.817, 5.97, 24.559], [3.989, 4.12, 20.342], [5.32, 7.81, 18.936], [5.492, 4.119, 18.92], [4.262, 9.472, 24.509], [5.623, 5.967, 23.036], [4.983, 4.478, 15.542], [4.677, 7.085, 14.794], [2.465, 7.583, 18.926], [8.68, 10.494, 16.907], [8.083, 4.608, 18.719], [0.311, 5.075, 12.322], [10.364, 2.561, 13.795], [1.415, 6.101, 19.283], [5.516, 3.12, 12.848], [3.115, 10.411, 18.606], [7.064, 3.901, 14.703], [7.818, 2.037, 13.393], [0.198, 4.276, 13.905], [5.903, 1.377, 13.561], [0.329, 5.634, 20.679], [7.902, 3.127, 16.76], [5.074, 6.032, 16.211], [2.747, 4.246, 16.426], [7.819, 7.73, 18.891], [3.802, 6.082, 17.222], [4.062, 0.737, 17.412], [4.152, 10.328, 16.125], [0.156, 7.694, 19.334], [0.571, 5.699, 17.82], [0.03, 9.582, 20.936]]}, "run_times": ["melt and quench of 2 cells with the learned potential PET-MAD, 64 runs (169 atoms): 3,159 to 12,857 s each on 4 vCPUs (AMD EPYC, Intel Xeon).", "r²SCAN relaxation, 128 runs (169 atoms): 112 to 1,063 s each on 16 vCPUs (AMD EPYC, Intel Xeon).", "HSE06 single point, 4 runs (169 atoms): 953 to 1,256 s each on 16 vCPUs (AMD EPYC, Intel Xeon)."]}